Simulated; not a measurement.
{"formula": "Na2Zn3(SeO3)4", "space_group": "C2/c", "property": "relaxed structure and ground state", "method": {"name": "HSEsol", "program": "dft", "in_general": "The crystal is relaxed with density functional theory in a plane-wave PAW code, using HSEsol, a hybrid of PBEsol with a quarter of exact exchange at short range, with spin. DFT starts from a learned potential's guess (PET-MAD or PET-OMat) where that lies near the starting structure, and from the starting structure too where the guess goes far. A few collinear magnetic orders are tried wherever a moment survives, and the relaxation keeps the starting symmetry unless such an order lowers it. All this is at 0 K, for perfectly ordered crystals, without zero-point energy, spin–orbit coupling, a Hubbard U or long-range dispersion forces. Here r²SCAN relaxes each crystal first and searches its magnetic orders. HSEsol then relaxes it again on a coarser k-mesh, and its energy is corrected to the usual mesh by the change that r²SCAN shows between the two. In HSE06, where we tested it, that leaves an error of about 2 meV per atom in an insulator, and up to 20 in a metal. Where both functionals give a crystal no moments and a gap of over 0.15 eV, and r²SCAN shows that the coarser mesh displaces its structure, that is corrected in the same way.", "caveats": ["HSEsol keeps HSE06's screening length, which HSE06's authors chose partly by its agreement with 13 solids' measured band gaps, and this crystal may have been among them."]}, "values": {"volume_Å3_per_atom": 14.01, "density_g_per_cm3": 4.23, "formation_energy_eV_per_atom": -1.281, "band_gap_eV": 5.21, "least_direct_gap_eV": 5.32, "magnetic_order": "none"}, "structure": {"cell": {"a": 12.191, "b": 6.642, "c": 14.53, "beta": 90.21}, "sites": [["Na", "8f", 0.1281, 0.1346, 0.4655], ["Zn", "4e", 0, 0.2343, 0.25], ["Zn", "8f", 0.008, 0.3103, 0.8689], ["Se", "8f", 0.1395, 0.3295, 0.069], ["Se", "8f", 0.1806, 0.0995, 0.7318], ["O", "8f", 0.0321, 0.4029, 0.1404], ["O", "8f", 0.0671, 0.2123, 0.9859], ["O", "8f", 0.0981, 0.0878, 0.6381], ["O", "8f", 0.1277, 0.3051, 0.7824], ["O", "8f", 0.1282, 0.0921, 0.2954], ["O", "8f", 0.1755, 0.4527, 0.525]], "relaxed_in": "HSEsol", "starting_structure": "a measured one from the Crystallography Open Database", "before_relaxation": {"space_group": "C2/c", "cell": {"a": 12.141, "b": 6.731, "c": 14.552, "beta": 90.17}, "sites": [["Na", "8f", 0.1274, 0.1345, 0.463], ["Zn", "4e", 0, 0.2201, 0.25], ["Zn", "8f", 0.005, 0.3173, 0.8678], ["Se", "8f", 0.1392, 0.3296, 0.0681], ["Se", "8f", 0.1821, 0.1061, 0.7315], ["O", "8f", 0.0286, 0.393, 0.1397], ["O", "8f", 0.0703, 0.2133, 0.9828], ["O", "8f", 0.1, 0.0855, 0.6373], ["O", "8f", 0.1248, 0.3113, 0.7776], ["O", "8f", 0.1312, 0.0825, 0.2971], ["O", "8f", 0.1694, 0.4487, 0.5275]]}}, "measured": ["Measured at 293 K: a = 12.141 Å, b = 6.731 Å, c = 14.552 Å and β = 90.17° (Lü et al., Journal of Solid State Chemistry, 2016; COD 1560651). The relaxed volume is 1.1% smaller. In the measured cell, the relaxed fractional coordinates put every atom within 0.10 Å of its measured place."], "notes_on_the_results": {"notes": ["Relaxed Na₂Zn₃(SeO₃)₄: space group C2/c, 42 atoms in the primitive cell, 14.01 Å³ per atom, 4.23 g/cm³", "Neighbours: Na has 7 O (6 at 2.35 to 2.56 and 1 at 3.06 Å) [1 more O at 3.47 Å]. Zn1 has 4 O (2 at 1.94 and 2 at 1.99 Å) [ZnO₄ tetrahedron, angles 99 to 122°]. Zn2 has 5 O (4 at 1.93 to 1.97 and 1 at 2.75 Å) [1 more O at 2.88 Å]. Se1 and Se2 have 3 O at 1.64 to 1.74 Å [SeO₃ trigonal pyramid]. O1 has 1 Se at 1.74 Å, 2 Zn at 1.97 and 1.99 Å and 1 Na at 3.06 Å. O2 has 1 Se at 1.68 Å, 1 Zn at 1.96 Å (Se–O–Zn 131°) and 2 Na at 2.44 and 2.54 Å. O3 and O5 have 1 Se at 1.69 to 1.70 Å, 1 Zn at 1.94 to 1.97 Å (Se–O–Zn 113 to 119°) and 1 Na at 2.49 to 2.56 Å. O4 has 1 Se at 1.68 Å and 2 Zn at 1.93 and 2.75 Å. O6 has 1 Se at 1.64 Å and 2 Na at 2.35 and 2.47 Å. The shortest Zn–Se distance is 3.06 Å, Na–Zn 3.15 Å, Zn–Zn 3.46 Å and Na–Na 3.49 Å.", "Formation energy: −1.281 eV per atom, from bcc Na (space group Im-3m), hcp Zn (space group P6_3/mmc), trigonal Se (space group P3_121) and O₂ molecules.", "Magnetism: no moments.", "r²SCAN had relaxed the crystal to 14.20 Å³ per atom.", "Band gap (HSEsol): 5.21 eV, indirect, from the zone-boundary point k = (1, 0, 0) to a point near k = (0, 0.2, 0). The least direct gap is 5.32 eV, at a point near k = (0.85, 0, −0.38). On this structure r²SCAN's gap is 4.24 eV, and its least direct gap is 4.34 eV. Here k is in the reciprocal axes of the conventional cell."]}, "run_times": {"this_calculation": ["The learned potential PET-MAD, first guess at the structure, which DFT may not use (42 atoms): 13 s on 4 vCPUs (Intel Xeon).", "r²SCAN single point, 3 runs (42 atoms): from 26 s (16 k-points, spin-polarised) to 39 s (72 k-points) on 16 vCPUs (Intel Xeon), summing to 92 s.", "r²SCAN single point (42 atoms, 9 k-points): 11 s on 4 vCPUs (AMD EPYC).", "r²SCAN relaxation (42 atoms, 16 k-points, 6 steps): 34 s on 16 vCPUs (Intel Xeon).", "HSEsol relaxation (42 atoms, 9 k-points, 7 steps): 18 min on 16 vCPUs (AMD EPYC).", "r²SCAN single point with band energies, 3 runs (42 atoms, 16 k-points): from 17 s (bands at 10 k-points) to 54 s (bands at 25 k-points) on 16 vCPUs, summing to 1.9 min.", "HSEsol single point with band energies (42 atoms, 9 k-points, bands at 3 k-points): 3.8 min on 16 vCPUs (Intel Xeon).", "Together these used 6.8 vCPU-hours."]}}